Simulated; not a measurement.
{"formula": "Cs2ReCl4F2", "space_group": "C2/m", "property": "magnetic ground state among collinear orders", "method": {"name": "r²SCAN+rVV10", "program": "dft", "known_error": "On insulators without a U in our tests, it told rightly whether a magnet has a net moment or is an antiferromagnet in 124 of 135, missed measured ordered moments by 0.4 μB on average, and gave an order to 9 of 22 that really have none. Its competing phases and elements may have used any of our builds. Put on one zero, their energies agreed within 0.13 meV per atom in nine of ten, but about one magnetic run in fifty ended in another state."}, "notes": ["The moments are spins alone, and a site's is that within a sphere whose radius is about 0.4 of its atom's shortest bond. That holds only a third to three quarters of a 4d or 5d ion's spin.", "The values with spin–orbit coupling rest on a further run, with no atom moved and the spins started along c. All the others leave it out.", "Without a U, the gap in r²SCAN+rVV10 of a compound with moments on an open d shell can be several times too narrow.", "With spin–orbit coupling a gap in r²SCAN+rVV10 is usually too narrow, so it needn't be nearer the real one than the gap without.", "The magnetic orders were compared without spin–orbit coupling, which is strong on Re, and can change which is lowest."], "caution": "Some of these results are doubtful; see the notes after them.", "structure": {"cell": {"a": 11.76, "b": 6.96, "c": 5.817, "beta": 100.93}, "sites": [["Cs", "4i", 0.3287, 0, 0.6682], ["Re", "2a", 0, 0, 0], ["Cl", "8j", 0.0899, 0.2405, 0.8095], ["F", "4i", 0.1347, 0, 0.2562]], "relaxed_in": "r²SCAN+rVV10", "starting_structure": "a calculated one, made by putting other elements into a structure from the Materials Project or the Crystallography Open Database and relaxing it with the learned potential PET-OMat"}, "values": {"magnetic_order": "antiferromagnetic", "kind_of_order_is_decided_in_this_method": true, "net_moment_μB_per_formula_unit": 0.0, "site_moments_μB": {"Re": [1.38, -1.38], "Cl": [0.04, -0.04], "F": [0.09, -0.09]}, "with_spin_orbit": {"sizes_of_spin_moments_μB": {"Re": 1.34}}, "without_it_on_the_same_k_points": {"sizes_of_spin_moments_μB": {"Re": 1.38}}, "list_of_orders": [{"order": "the ground state's order (spins opposed in all of the Re–Re pairs at 5.82 Å and half at 6.83 Å)", "energy_meV_per_magnetic_atom": -5.8}, {"order": "spins opposed in none of the Re–Re pairs at 5.82 Å and half at 6.83 Å", "energy_meV_per_magnetic_atom": -4.0}, {"order": "spins opposed in all of the Re–Re pairs at 5.82 Å and all at 6.83 Å", "energy_meV_per_magnetic_atom": -3.3}, {"order": "spins opposed in all of the Re–Re pairs at 5.82 Å and none at 6.83 Å", "energy_meV_per_magnetic_atom": -1.8}, {"order": "parallel spins", "energy_meV_per_magnetic_atom": 0}]}, "ground_state": {"method": "r²SCAN+rVV10", "program": "dft", "energy_above_hull_meV_per_atom": 42}, "notes_on_the_results": {"notes": ["By their coarse meshes of k-points, the list's energies can be several meV off.", "Spins are opposed in all of the Re–Re pairs at 5.82 Å and in half at 6.83 Å. The spins form alternating (1 1 −1) layers, 4.3 Å apart.", "This is the lowest state found from seven collinear starts. The list's distances and energies, per Re, are from rougher runs with fewer k-points, on the structure relaxed from parallel spins. With the full k-points, and relaxed only where that promised a gain, this state lies 5.8 meV per Re below parallel spins. Relaxing this order promised next to no gain, so its structure is the one to which the parallel start relaxed. The list leaves out further states, from −1.6 up."]}}